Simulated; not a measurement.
{"formula": "PbPdUO6", "space_group": "P-31c", "property": "Bader charges", "method": {"name": "r²SCAN, with Bader's analysis of the density", "program": "our DFT code", "known_error": "In our tests on over 100 crystals, our DFT code's and VASP's mean charges of an element differed by 0.01 e in the median, and by about 0.3 e at most, in perchlorates, where our DFT code's match a calculation with all the electrons."}, "notes": ["A Bader charge is not an oxidation state: in a salt it's usually smaller, and in an alloy it also counts how the atoms share the space.", "Our own script averages the atoms' charges, and gives any maximum of the density on a bond between two like atoms of a non-metal or metalloid to those atoms.", "The values leave out spin–orbit coupling.", "The remaining notes are on the crystal's structure and ground state.", "Where empty 5f levels set the gap, that in r²SCAN can be far narrower than a hybrid functional's, and we haven't tested it against measurement.", "With spin–orbit coupling a gap in r²SCAN is usually too narrow, so it needn't be nearer the real one than the gap without."], "structure": {"cell": {"a": 5.39, "c": 10.817}, "sites": [["Pb", "2b", 0, 0, 0], ["Pd", "2c", "1/3", "2/3", 0.25], ["U", "2d", "2/3", "1/3", 0.25], ["O", "12i", 0.0104, 0.369, 0.1468]], "relaxed_in": "r²SCAN", "starting_structure": "a calculated one from the Alexandria database"}, "values": {"mean_charges_e": {"Pb": 1.55, "Pd": 1.48, "U": 2.95, "O": -1.0}, "mean_basin_volumes_Å3": {"Pb": 21.9, "Pd": 11.2, "U": 14.5, "O": 14.7}}, "ground_state": {"method": "r²SCAN", "program": "our DFT code", "energy_above_hull_meV_per_atom": 50, "magnetic_order": "none"}, "run_times": {"this_property": ["Our DFT code, r²SCAN single point with Bader charges (18 atoms, 196 k-points): 42 s on 4 vCPUs (Intel Xeon)."]}}